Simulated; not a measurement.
{"formula": "Ni2Rh2Ir5", "space_group": "C2/m", "property": "Mössbauer parameters", "of": {"nucleus": "193Ir"}, "method": {"name": "r²SCAN", "program": "dft", "known_error": "These runs use the DFT code's usual PAW data, as the ground state did."}, "notes": ["The hyperfine field rests on the calculated magnetic order, leaves out its orbital and dipolar parts, which can be as large, and isn't given as a value. It has hardly been tested at this nucleus, and may be several times off.", "Spin–orbit coupling is left out, which can move the gradients at and beside Ir. In our tests it moved some heavy elements' by next to nothing, and Bi's in Bi₂Se₃ by over half.", "The gradients are those of the magnetic state, whose order, uneven filling of the orbitals or slight distortion can give a site a gradient or an asymmetry that the structure's symmetry forbids.", "The remaining notes are on the crystal's structure and ground state.", "r²SCAN can give a metal moments that are too large, or that the real one lacks, and can choose the wrong order."], "values": {"sites": {"Ir1": {"isomer_shift_mm_per_s": 0.48, "quadrupole_splitting_mm_per_s": -0.91, "Vzz_1e21_V_per_m2": -5.68, "asymmetry": 0.51, "Vzz_axis": "along a", "contact_hyperfine_field_T": null}, "Ir2": {"isomer_shift_mm_per_s": 0.48, "quadrupole_splitting_mm_per_s": -0.82, "Vzz_1e21_V_per_m2": -5.2, "asymmetry": 0.39, "Vzz_axis": "at 56° to its shortest bond (to Ir)", "contact_hyperfine_field_T": null}, "Ir3": {"isomer_shift_mm_per_s": 0.47, "quadrupole_splitting_mm_per_s": 0.75, "Vzz_1e21_V_per_m2": 4.53, "asymmetry": 0.67, "Vzz_axis": "along its bonds to Ir and Ni", "contact_hyperfine_field_T": null}}, "mean_isomer_shift_mm_per_s": 0.48}, "structure": {"cell": {"a": 11.33, "b": 3.769, "c": 5.986, "beta": 109.02}, "sites": [["Ni", "4i", 0.4436, 0, 0.6721], ["Rh", "4i", 0.1099, 0, 0.6599], ["Ir", "2a", 0, 0, 0], ["Ir", "4i", 0.2238, 0, 0.33], ["Ir", "4i", 0.3362, 0, 0.0048]], "relaxed_in": "r²SCAN", "starting_structure": "a calculated one from the Alexandria database"}, "ground_state": {"method": "r²SCAN", "program": "dft", "energy_above_hull_meV_per_atom": 51, "magnetic_order": "antiferromagnetic"}, "notes_on_the_results": {"notes": ["The parameters are for atoms at rest. Velocities are for the γ ray of 73 keV. The splitting has the sign of eQVzz, for the ground level's tabulated quadrupole moment Q of +751 mb (Stone, IAEA, INDC(NDS)-0833, 2021). A site's number counts its element's sites in the structure's order.", "At Ir1 the calculation gives a contact hyperfine field of size 7.3 T.", "At Ir2 the calculation gives a contact hyperfine field of size 0.9 T.", "At Ir3 the calculation gives a contact hyperfine field of size 6.7 T.", "By Löwdin's projections in the DFT code, Ir1's d orbitals hold 7.89 electrons, and dxy + dx²−y² − (dxz + dyz)/2 − dz² is +0.05, with z along the axis of Vzz; Ir2's d orbitals hold 7.86 electrons, and dxy + dx²−y² − (dxz + dyz)/2 − dz² is 0.00, with z along the axis of Vzz; Ir3's d orbitals hold 7.88 electrons, and dxy + dx²−y² − (dxz + dyz)/2 − dz² is +0.05, with z along the axis of Vzz. These counts move charge from anions to cations, so they compare only between sites with like neighbours, and to about 0.03 electron. A positive imbalance makes Vzz more positive, but uneven p orbitals, which aren't counted, often outweigh it.", "The isomer shift is against Ir metal, from the density at the nucleus by a straight line that is fitted to the measured shifts of 7 sites. So few sites make the known error itself unsure, and five of them are complex ions, which we calculated in salts of our own choice."]}, "run_times": {"this_property": ["r²SCAN single point with electric field gradients (18 atoms, 792 k-points, spin-polarised): 3.5 min on 16 vCPUs (Intel Xeon).", "r²SCAN single point with electric field gradients on a coarser k-mesh as a check (18 atoms, 378 k-points, spin-polarised): 85 s on 16 vCPUs (Intel Xeon).", "r²SCAN single point (18 atoms, 392 k-points, spin-polarised): 1.7 min on 16 vCPUs (AMD EPYC).", "Together these used 1.8 vCPU-hours."]}}